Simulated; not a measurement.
{"subject": "Diffusion of one Pt adatom on W(211)", "series": ["Adatoms on W(211), in which the adatom changes", "Pt adatoms on metals' bcc (211) faces, in which the substrate's metal changes"], "substrate": "The cell has W₈₄ and one adatom, in 10.93 × 13.38 Å at 90°, and is 23.1 Å high. It was cut from the bcc crystal (a = 3.154 Å in PBEsol), with close-packed rows along x, and its lowest 36 atoms are held. The clean slab was relaxed in each semilocal method, also from one random shake, which found nothing lower by over 0.02 eV. No other reconstruction was tried, whatever the real face does.", "method": {"PBEsol": "Plane-wave PAW in the DFT code, with a cutoff of 420 eV (the middle of a smooth one), 3 × 3 k-points centred on Γ, Gaussian smearing of 0.15 eV extrapolated to zero, and a dipole correction. Sites and saddles were run without spin, unless a test of each found a lower magnetic state. Each site and saddle is converged to 0.03 eV/Å on DFT's own forces, and each saddle's DFT curvature along its path is negative or nearly zero, unless a doubt says otherwise. Forces had an SCF tolerance of 1e-6 eV an atom, which is looser than the default. Each energy had the default, and the program's search for lower electronic states. In a magnetic slab that search keeps the order of the slab's moments.", "r²SCAN+rVV10": "Converged in the same way at its own lattice constant (+0.2%), with a cutoff of 570 eV. Its points began at PBEsol's, and it had no search of its own for other sites or paths.", "RPBE": "Converged in the same way at its own lattice constant (+1.4%), with a cutoff of 420 eV. Its points began at PBEsol's, and it had no search of its own for other sites or paths.", "search": "The learned potential PET-MAD-S v1.6.0 and then PET-OMAD-S v1.0.0, corrected to this case's 30 PBEsol points, proposed the structures. From 9 unlike places it found 2 sites and traced 3 paths between sites, and 2 exchanges with one surface atom, of which DFT followed the lowest if it came within about 0.6 eV of the hops. Every energy here is DFT's, but which sites a saddle joins, and the stability of each point in other directions, rest on that corrected potential. An exchange that DFT didn't follow can still end far below the adatom's lowest site.", "left_out": "The energies have no zero-point or thermal part, and no spin–orbit coupling. The cell is neutral, and the surface has no defects but those named."}, "known_errors": ["Against 87 measured barriers on flat faces, mostly of metals, r²SCAN+rVV10's median error is 26% (0.08 eV), more often too high than too low, which misses our mark of 20%. Between cases that share an adatom or a substrate and differ by over 0.1 eV, it has the right order in 169 of 186 pairs, with a mean error of 47% of the mean difference. The measurements have errors too, and those of different laboratories sometimes differ severalfold. On the 67 that all three have, the median errors are 25% in r²SCAN+rVV10, 26% in PBEsol and 19% in RPBE.", "Against 26 measured adsorption energies of metal atoms, nearly all on metals, r²SCAN+rVV10's median error is 26% (0.53 eV; always guessing the measured median gives 15%), and it binds too strongly in 21. That misses our mark of 10%.", "A harder search from other starts, begun on another potential, was made for 24 random cases of this sort. It changed none of 31 barriers by over 0.03 eV, and 2 more had a value in only one of the searches. Rearranged structures are only met by chance, and it met one over 0.1 eV below the usual search's lowest in 1 of those cases. In one its lowest site was 1.6 eV (20%) higher.", "In 15 random cases on flat metals, two more layers with a finer k-mesh and more vacuum changed barriers by a mean of 0.01 eV (2% of their mean size) and at most 0.03 eV, and adsorption energies by a mean of 0.04 eV (1% or less of their mean size) and at most 0.14 eV. In 1 case the larger cell gave no barrier. In one more the two cells' lowest sites were unlike structures, 2.8 eV apart.", "In 11 random cases on flat metals, a wider cell changed barriers by a mean of 0.01 eV (3% of their mean size) and at most 0.07 eV, and adsorption energies by a mean of 0.04 eV (1% of their mean size) and at most 0.11 eV. In one more the two cells' lowest sites were unlike structures, 1.1 eV apart."], "meanings": "An adsorption energy is from the clean slab and the free atom, and is negative where the atom binds. A barrier for hopping is the highest saddle on the lowest route that was found from the adatom's lowest site to a copy of it, less that site's energy. A structure counts as rearranged, and not as a site, if an atom of the slab has left its place, or if the adatom lies over 2 Å below where it would touch the slab from above (by covalent radii).", "doubts": ["Some of these results are doubtful; see the notes after them."], "energies_eV": {"barrier for hopping, in the easiest direction": {"PBEsol": 0.454, "r²SCAN+rVV10": 0.464, "RPBE": 0.376}, "adsorption energy": {"PBEsol": -7.411, "r²SCAN+rVV10": -7.125, "RPBE": -6.021}}, "not_found": ["PBEsol has no barrier for hopping in any other direction, as it didn't converge on a saddle at the top of the path."], "agreement_between_methods": ["The barrier for hopping spans 0.088 eV among these 3 methods, or 20% of their mean size.", "The adsorption energy spans 1.390 eV among these 3 methods, or 20% of their mean size.", "They agree on the sign of each energy that more than one of them gives."], "rates_per_second": {"about": "At 25, 100, 250 and 400 °C, for crossing one copy of that saddle from the site that its barrier counts from, by transition-state theory with no tunnelling or recrossing. Every method takes PBEsol's prefactors, which treat the adatom alone, on a held slab, as a quantum harmonic oscillator. The prefactors haven't been checked against measurements, and an error of 0.1 eV in a barrier changes a rate 49-fold at 25 °C and 5.6-fold at 400 °C.", "hopping, in the easiest direction": {"prefactor": "1.2e12, 1.2e12, 1.2e12, 1.2e12 (from vibrations of 1.5, 2.1 and 3.9 THz at the site, and 2.7 and 4.0 THz across the saddle)", "PBEsol": "2.5e4, 8.7e5, 5.0e7, 4.7e8", "r²SCAN+rVV10": "1.7e4, 6.3e5, 4.0e7, 3.9e8", "RPBE": "5.2e5, 9.8e6, 2.8e8, 1.8e9", "fastest_over_slowest": "31, 15, 7, 4.6"}}, "routes_in_PBEsol": {"barrier for hopping, in the easiest direction": "The route runs along the close-packed rows. On the corrected potential the route has 1 move, of 2.7 Å, and advances by (-2.7, 0.0) Å."}, "sites_and_saddles_in_PBEsol": {"lowest site": {"nearest_neighbours_A": "1 W at 2.54, 2 W at 2.68, 1 W at 2.93", "height_over_the_clean_slab's_outermost_atom_A": 1.19, "most_displaced_atom_of_the_slab": "W, by 0.11 Å", "adatom's_Bader_charge_e": -0.87, "adatom's_Hirshfeld_moment_muB": 0.0, "change_in_the_work_function_eV": 0.08, "atoms_around_the_adatom_A": "Pt 0.00 0.00 0.00; W 0.90 0.00 -2.37; W -0.92 2.24 -1.16; W -0.92 -2.24 -1.16; W -1.88 0.00 -2.25; W 1.82 2.18 -1.17; W 1.82 -2.18 -1.17"}, "saddle of the hop in the easiest direction": {"energy_over_the_lowest_site_eV": 0.454, "nearest_neighbours_A": "1 W at 2.59, 2 W at 2.60", "height_over_the_clean_slab's_outermost_atom_A": 1.32, "most_displaced_atom_of_the_slab": "W, by 0.07 Å", "adatom's_Bader_charge_e": -0.78, "adatom's_Hirshfeld_moment_muB": 0.0, "change_in_the_work_function_eV": 0.07, "adatom's_rough_share_of_the_motion_along_the_path": 0.95, "atoms_around_the_adatom_A": "Pt 0.00 0.00 0.00; W -0.74 0.00 -2.48; W 0.30 -2.22 -1.31; W 0.30 2.22 -1.31; W 2.04 0.00 -2.42; W -2.42 -2.21 -1.30; W -2.42 2.21 -1.30; W 3.01 -2.23 -1.31; W 3.01 2.23 -1.31"}, "other site 1": {"energy_over_the_lowest_site_eV": 0.996, "nearest_neighbours_A": "1 W at 2.44, 1 W at 2.47", "height_over_the_clean_slab's_outermost_atom_A": 2.1, "most_displaced_atom_of_the_slab": "W, by 0.08 Å", "adatom's_Bader_charge_e": -0.71, "adatom's_Hirshfeld_moment_muB": 0.0, "change_in_the_work_function_eV": 0.04, "atoms_around_the_adatom_A": "Pt 0.00 0.00 0.00; W 1.36 0.11 -2.03; W -1.41 0.11 -2.03; W 0.35 -2.11 -3.21; W 0.35 2.33 -3.21; W -2.38 -2.12 -3.19; W -0.57 0.11 -4.50; W 4.04 0.11 -2.09"}}, "clean_surface": {"work_function_eV": {"PBEsol": 4.35, "r²SCAN+rVV10": 4.4, "RPBE": 4.12}, "top_layer's_d_band_centre_from_the_Fermi_level_eV": {"PBEsol": {"W": -0.02}}, "largest_Hirshfeld_moment_of_an_atom_muB": {"PBEsol": 0.0, "r²SCAN+rVV10": 0.44, "RPBE": 0.0}}, "free_atom": {"moment_muB": {"PBEsol": 2.0, "r²SCAN+rVV10": 2.0, "RPBE": 2.0}, "has_fractional_occupations_in": ["PBEsol"]}, "notes_on_the_results": {"doubts": ["For the lowest site, saddle of the hop in the easiest direction and clean slab, the program warned in r²SCAN+rVV10 that it couldn't confirm the electronic state as the lowest.", "The clean slab is magnetic in r²SCAN+rVV10 (up to 0.44 μB on an atom), but not in PBEsol and RPBE. That magnetism may be an error of the functional, which its values then carry."]}, "run_times": ["r²SCAN+rVV10 relaxation of a bulk metal in the DFT code (1 atoms): 9 s on 8 vCPUs (AMD EPYC).", "r²SCAN+rVV10 relaxation of a clean slab (84 atoms): 4,214 s on 16 vCPUs (AMD EPYC).", "PBEsol relaxation of a bulk metal in the DFT code (1 atoms): 8 s on 8 vCPUs (AMD EPYC).", "PBEsol relaxation of a clean slab, 2 runs (84 atoms): 179 to 301 s each on 16 vCPUs (AMD EPYC).", "search for sites and paths on the learned potential PET-MAD-S v1.6.0 (85 atoms): 101 s on 8 vCPUs (Intel Xeon).", "PBEsol single points that steer the search in the DFT code, 6 runs (85 atoms): 13 to 24 s each on one H100.", "search for sites and paths on the learned potential PET-OMAD-S v1.0.0, corrected to the DFT points so far, 5 runs (85 atoms): 86 to 207 s each on 8 vCPUs (AMD EPYC, Intel Xeon).", "PBEsol points that settle a minimum, and its search for lower states, in the DFT code, 2 runs (85 atoms): 39 to 43 s each on one H100.", "PBEsol points that settle a saddle, and its search for lower states, in the DFT code, 3 runs (85 atoms): 41 to 79 s each on one H100.", "PBEsol single point of a clean slab, with the search for lower states, in the DFT code (84 atoms): 324 s on 16 vCPUs (AMD EPYC).", "PBEsol states of a free atom in the DFT code (1 atoms): 16 s on 8 vCPUs (AMD EPYC).", "PBEsol single points for the adatom's vibrations in the DFT code, 2 runs (85 atoms): 23 to 29 s each on one H100.", "r²SCAN+rVV10 single point of a clean slab, with the search for lower states, in the DFT code (84 atoms): 210 s on one H100.", "r²SCAN+rVV10 states of a free atom in the DFT code (1 atoms): 323 s on 8 vCPUs (AMD EPYC).", "r²SCAN+rVV10 points that settle a minimum, and its search for lower states, in the DFT code (85 atoms): 231 s on one H100.", "r²SCAN+rVV10 points that settle a saddle, and its search for lower states, in the DFT code (85 atoms): 214 s on one H100.", "RPBE relaxation of a bulk metal in the DFT code (1 atoms): 7 s on 8 vCPUs (AMD EPYC).", "RPBE relaxation of a clean slab, 2 runs (84 atoms): 270 to 388 s each on 16 vCPUs (AMD EPYC).", "RPBE single point of a clean slab, with the search for lower states, in the DFT code (84 atoms): 469 s on 16 vCPUs (AMD EPYC).", "RPBE states of a free atom in the DFT code (1 atoms): 24 s on 8 vCPUs (AMD EPYC).", "RPBE points that settle a minimum, and its search for lower states, in the DFT code (85 atoms): 39 s on one H100.", "RPBE points that settle a saddle, and its search for lower states, in the DFT code (85 atoms): 36 s on one H100."]}